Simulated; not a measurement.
{"formula": "EuPd3B", "space_group": "Pm-3m", "property": "magnetic ground state among collinear orders", "method": {"name": "r²SCAN", "program": "dft", "known_error": "On compounds whose moments are Eu's in our tests, it told rightly whether a magnet has a net moment or is an antiferromagnet in 40 of 65, gave a net moment to 25 of the 51 antiferromagnets, and gave moments to all 6 that have no magnetic order. Its competing phases and elements may have used any of our builds. Put on one zero, their energies agreed within 0.13 meV per atom in nine of ten, but about one magnetic run in fifty ended in another state."}, "notes": ["The moments are spins alone, and a site's is that within a sphere whose radius is about 0.4 of its atom's shortest bond.", "A real form can lie above another if it is made at high pressure or temperature. DFT can also misrank two forms, as r²SCAN puts rutile above anatase, and hcp Co above bcc.", "r²SCAN puts Eu's filled 4f levels too high, which narrows the gap of a compound of divalent Eu or closes it, and its volume can be 5% too small. It also binds trivalent Eu too weakly, by about 0.6 eV for each Eu atom beyond its usual error, in our test against measurement.", "r²SCAN can choose the wrong magnetic order in a metal."], "caution": "Some of these results are doubtful; see the notes after them.", "structure": {"cell": {"a": 4.337}, "sites": [["Eu", "1a", 0, 0, 0], ["Pd", "3c", 0, 0.5, 0.5], ["B", "1b", 0.5, 0.5, 0.5]], "relaxed_in": "r²SCAN", "starting_structure": "a calculated one from the Materials Project"}, "values": {"magnetic_order": "antiferromagnetic", "kind_of_order_is_decided_in_this_method": true, "net_moment_μB_per_formula_unit": 0.0, "site_moments_μB": {"Eu": [6.71, -6.71]}, "list_of_orders": [{"order": "the ground state's order (spins opposed in 2/3 of the Eu–Eu pairs at 4.34 Å)", "energy_meV_per_magnetic_atom": -11.1}, {"order": "spins opposed in 1/3 of the Eu–Eu pairs at 4.34 Å", "energy_meV_per_magnetic_atom": -3.1}, {"order": "spins opposed in all of the Eu–Eu pairs at 4.34 Å", "energy_meV_per_magnetic_atom": -0.9}, {"order": "parallel spins", "energy_meV_per_magnetic_atom": 0}]}, "ground_state": {"method": "r²SCAN", "program": "dft", "energy_above_hull_meV_per_atom": 134}, "notes_on_the_results": {"notes": ["By their coarse meshes of k-points, the list's energies can be several meV off.", "In a separate calculation of its elastic constants at 0 K, a strain lowered the structure's energy, so it came out mechanically unstable. These values are for it undistorted.", "Another structure of this formula, one from OQMD in space group P4mm, lies 74 meV per atom below the crystal.", "Spins are opposed in 2/3 of the Eu–Eu pairs at 4.34 Å and in 2/3 at 6.13 Å. The spins form alternating (110) layers, 3.1 Å apart.", "This is the lowest state found from four collinear starts. The list's distances and energies, per Eu, are from rougher runs with fewer k-points, on the structure relaxed from parallel spins. With the full k-points, and relaxed only where that promised a gain, this state lies 12.2 meV per Eu below parallel spins. Relaxing this order promised next to no gain, so its structure is the one to which the parallel start relaxed."]}}